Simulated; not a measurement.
{"formula": "C16H8F4I2N2O2", "space_group": "P-1", "property": "orbital make-up of the electronic states", "method": {"name": "r²SCAN+rVV10, with Löwdin's projections of the states", "program": "our DFT code", "known_error": "In our tests on 61 crystals, our DFT code and VASP agreed within 0.05 eV on a centre and 1 point on a share nine times in ten, but another choice of orbitals often changes a share by 10 to 60% of itself, and typically moves a centre by 0.1 eV, or by 0.3 for an early metal's d and 0.7 for a metal's p."}, "notes": ["Our DFT code projects the states on free atoms' orbitals, made orthogonal by Löwdin's method, and our own script averages over energy, so counts and shares are approximate.", "A shell's centre is the mean energy of the middle 80% of its filled states, over all its element's atoms, and its marks are the means around their 10% and 90% points. Its count includes its share of the bonds, so a formally empty shell has one too.", "Energies are from the valence-band top, and states are counted down to −12 eV. A shell may have gaps between its marks, so its centre is a mean and needn't be a level. Weight in a distant band can pull a mark far out, and the centre too.", "The shares of the highest filled and the lowest empty state are means over any states that are degenerate with them. Those within 0.3 eV can differ, since a flatter band nearby can outweigh that state.", "The rest of the states lies in shells that aren't named, such as most elements' outer s, or in no orbital, as between the atoms.", "These states are calculated without spin–orbit coupling, which would split I 5p."], "caution": "Some of these results are doubtful; see the notes after them.", "values": {"filled_shells": {"C 2p": {"electrons_per_atom": 2.5, "centre_eV": -5.72, "lower_mark_eV": -9.8, "upper_mark_eV": -1.7}, "H 1s": {"electrons_per_atom": 0.6, "centre_eV": -6.58, "lower_mark_eV": -9.4, "upper_mark_eV": -4.4}, "O 2p": {"electrons_per_atom": 4.5, "centre_eV": -3.03, "lower_mark_eV": -7.9, "upper_mark_eV": -0.7}, "N 2p": {"electrons_per_atom": 2.1, "centre_eV": -6.95, "lower_mark_eV": -8.6, "upper_mark_eV": -3.4}, "I 5p": {"electrons_per_atom": 4.8, "centre_eV": -2.25, "lower_mark_eV": -5.2, "upper_mark_eV": -1.0}, "F 2p": {"electrons_per_atom": 5.2, "centre_eV": -7.04, "lower_mark_eV": -10.2, "upper_mark_eV": -4.3}}, "shares_within_0.3_eV_of_the_valence_band_top_percent": {"O 2p": 47, "C 2p": 37, "N 2p": 11, "I 5p": 3, "the rest": 1}, "shares_within_0.3_eV_of_the_conduction_band_bottom_percent": {"C 2p": 57, "N 2p": 23, "O 2p": 15, "I 5p": 1, "the rest": 4}, "shares_of_the_highest_filled_state_percent": {"O 2p": 45, "C 2p": 39, "N 2p": 11, "I 5p": 3, "the rest": 1}, "shares_of_the_lowest_empty_state_percent": {"C 2p": 59, "N 2p": 24, "O 2p": 13, "the rest": 4}}, "structure": {"cell": {"a": 4.183, "b": 7.942, "c": 13.452, "alpha": 101.51, "beta": 99.46, "gamma": 101.13}, "sites": [["C", "2i", 0.0566, 0.3116, 0.4933], ["C", "2i", 0.0783, 0.2662, 0.6612], ["C", "2i", 0.1951, 0.8734, 0.3749], ["C", "2i", 0.2207, 0.8251, 0.5446], ["C", "2i", 0.2424, 0.8767, 0.9235], ["C", "2i", 0.3245, 0.852, 0.0229], ["C", "2i", 0.3558, 0.9249, 0.48], ["C", "2i", 0.4225, 0.027, 0.9027], ["H", "2i", 0.1805, 0.3891, 0.447], ["H", "2i", 0.2105, 0.3116, 0.7412], ["H", "2i", 0.3257, 0.8524, 0.6268], ["H", "2i", 0.2786, 0.942, 0.3186], ["O", "2i", 0.4679, 0.4858, 0.629], ["N", "2i", 0.2054, 0.3571, 0.5957], ["I", "2i", 0.1186, 0.3085, 0.1936], ["F", "2i", 0.1611, 0.7113, 0.0493], ["F", "2i", 0.3573, 0.0576, 0.8077]], "relaxed_in": "r²SCAN+rVV10", "starting_structure": "a measured one from the Crystallography Open Database"}, "ground_state": {"method": "r²SCAN+rVV10", "program": "our DFT code", "energy_above_hull_meV_per_atom": 438, "magnetic_order": "none"}, "notes_on_the_results": {"notes": ["What a shell has below the lowest energy that is counted, as in the 2s bands of N, O and F, is left out, so its count can be short. That limit may run through a band here, so the marks and centres of F 2p may depend on it.", "The remaining notes are on the crystal's structure and ground state.", "In our tests on crystals of molecules, so narrow a gap in r²SCAN+rVV10 was typically 25 to 40% narrower than HSE06's, which may itself be too narrow."]}, "run_times": {"this_property": ["Our DFT code, r²SCAN+rVV10 single point with density of states (34 atoms, 72 k-points, 560-point k-mesh for the density of states): 92 s on 16 vCPUs (AMD EPYC)."]}}